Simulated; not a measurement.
{"formula": "In5IBr4", "space_group": "C2/m", "property": "spin–orbit splittings at the band edges", "method": {"name": "r²SCAN with spin–orbit coupling", "program": "dft", "known_error": "In our tests on 11 semiconductors with no atom heavier than tellurium, r²SCAN's split-off energies were typically 5% under the measured ones (in Carrier and Wei, arXiv:cond-mat/0403409), while its gaps are usually too narrow, and its spin splittings have had only one test against measurement (Sakano et al., arXiv:1205.3005)."}, "notes": ["The bands, and so the gap, were made self-consistent with spin–orbit coupling, with no atom moved.", "The crystal has an inversion, which with time reversal keeps every level twofold, so no band's spins are split.", "Coordinates of k are in the reciprocal axes of the conventional cell."], "caution": "The crystal's structure or ground state is in some doubt; see the notes after the results.", "structure": {"cell": {"a": 14.359, "b": 4.424, "c": 11.64, "beta": 115.21}, "sites": [["In", "2a", 0, 0, 0], ["In", "4i", 0.2097, 0, 0.8725], ["In", "4i", 0.3569, 0, 0.5655], ["I", "2c", 0, 0, 0.5], ["Br", "4i", 0.2203, 0, 0.2512], ["Br", "4i", 0.4651, 0, 0.1795]], "relaxed_in": "r²SCAN+rVV10", "starting_structure": "a calculated one from the Alexandria database"}, "values": {"r²SCAN_gap_without_the_coupling_eV": 1.05, "r²SCAN_gap_with_the_coupling_eV": 1.01, "valence_top_at": "zone-boundary point k = (0, 0, 0.5)", "conduction_bottom_at": "zone-boundary point k = (0.5, 0.5, 0)", "valence_spin_splitting_meV": 0, "valence_spin_splitting_coefficient_α_eV_Å": 0, "conduction_spin_splitting_meV": 0, "conduction_spin_splitting_coefficient_α_eV_Å": 0}, "ground_state": {"method": "r²SCAN+rVV10", "program": "dft", "energy_above_hull_meV_per_atom": 63, "magnetic_order": "none"}, "notes_on_the_results": {"notes": ["Without the coupling, neither edge is a threefold level that lies clear of the other bands, so no split-off energy is given.", "The remaining notes are on the crystal's structure and ground state.", "The crystal's relaxation moved far from the starting structure.", "At its size, the gap in r²SCAN+rVV10 is typically 20 to 40% too narrow, by our tests, and can be under half the real one."]}, "run_times": {"this_property": ["r²SCAN single point, 2 runs (10 atoms): 14 s (30 k-points) and 26 s (120 k-points) on 4 vCPUs (Intel Xeon).", "r²SCAN single point with band energies (10 atoms, 30 k-points, bands at 74 k-points): 12 s on 16 vCPUs (Intel Xeon).", "r²SCAN single point with band energies (10 atoms, 30 k-points, bands at 41 k-points): 25 s on 4 vCPUs (Intel Xeon).", "r²SCAN+SOC single point with band energies (10 atoms, 30 k-points, with a search for the band edges over many further k-points): 17 s on 16 vCPUs (Intel Xeon).", "Together these used 12 vCPU-minutes."]}}